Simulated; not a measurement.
{"formula": "SrCu2Sb2", "space_group": "P4/nmm", "property": "vacancy", "of": {"defect": "Sb vacancy", "site": ["Sb", "2b", 0.75, 0.25, 0.5], "charge": 0}, "method": {"name": "r²SCAN supercell, relaxed in a fixed cell", "program": "dft", "known_error": "In 25 pure metals the vacancy's energy was 0.3 eV from the measured one on average and up to 1.1 eV off; no alloy or metallic compound was checked, and of magnetic compounds only two oxides, whose O vacancies were 0.3 and 0.9 eV too high."}, "notes": ["It is in a supercell of 50 atoms that repeats every 10.2 Å.", "In the compound the chemical potential of Sb is at most its element's, and wherever it is lower, the vacancy costs less by as much.", "An element's sites are numbered in the order in which the structure lists them.", "The values leave out spin–orbit coupling."], "caution": "The crystal's structure or ground state is in some doubt; see the notes after the results.", "values": {"formation_energy_with_its_atom_put_in_its_element_eV": 0.46, "the_same_with_no_atom_moved_eV": 0.95, "element_as": "rhombohedral Sb (space group R-3m)", "change_of_net_moment_muB": 0.0}, "structure": {"origin_choice": 2, "cell": {"a": 4.557, "c": 10.802}, "sites": [["Sr", "2c", 0.25, 0.25, 0.2372], ["Cu", "2a", 0.75, 0.25, 0], ["Cu", "2c", 0.25, 0.25, 0.6328], ["Sb", "2b", 0.75, 0.25, 0.5], ["Sb", "2c", 0.25, 0.25, 0.8707]], "relaxed_in": "r²SCAN", "starting_structure": "a calculated one from the Materials Project"}, "ground_state": {"method": "r²SCAN", "program": "dft", "energy_above_hull_meV_per_atom": 0, "magnetic_order": "none"}, "notes_on_the_results": {"notes": ["Of the sites that DFT relaxed, the cheapest is Sb1. The energy with no atom moved is rough, since it adds the gain by relaxing as found on the relaxation's coarser k-points.", "Relaxing moves the nearest atoms: 4 Cu by 0.13 Å outwards; 4 Sb by 0.25 Å inwards.", "The final run's finer k-points raised the vacancy's energy by 0.18 eV, which is included. A learned potential (PET-OMat) gave DFT its first guess, and found no other low minimum by pushing the atoms around this vacancy. A further site was relaxed only with that potential, which puts Sb2 higher, though it can misrank them.", "The remaining notes are on the crystal's structure and ground state.", "Learned potentials relaxed some other structures of this formula and put them higher, and DFT didn't calculate them, so one may still be lower."]}, "run_times": {"this_property": ["The learned potential PET-OMat, relaxations of a supercell with a vacancy (49 atoms, 2 defect positions): 38 s on 16 vCPUs (AMD EPYC).", "r²SCAN relaxation in a fixed cell, 2 runs (18 k-points, 5 steps): 1.7 min (50 atoms) and 2.4 min (49 atoms) on 16 vCPUs.", "r²SCAN single point, 3 runs: from 14 s (10 atoms, 90 k-points) to 5.1 min (49 atoms, 18 k-points, spin-polarised) on 4 vCPUs (Intel Xeon), summing to 6.6 min.", "r²SCAN single point, 2 runs (49 atoms, 18 k-points): 4 s and 5 s (spin-polarised) on one H100 GPU.", "r²SCAN single point (49 atoms, 144 k-points): 6.8 min on 16 vCPUs (Intel Xeon 6975P-C).", "Together these used 3.5 vCPU-hours and 9 s of an H100.", "Its runs, timed or not, include those on the perfect crystal, but not any shared ones behind its element's energy."]}}